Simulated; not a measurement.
{"material": "ZrO2 with Ce on 12.5% of the cation sites, with the dopants in quasi-random arrangement 3, stress-free", "series": ["ZrO2 with 4 Ce on cation sites, in a cell of 32 formula units, stress-free: the dopants' arrangement changes", "ZrO2 with 4 X on cation sites, in a cell of 32 formula units, with the dopants in quasi-random arrangement 3, stress-free: the element X changes", "ZrO2 with n Ce on cation sites, in a cell of 32 formula units, with the dopants in quasi-random arrangement 3, stress-free: the number n changes"], "method": "Plane-wave PAW DFT in our DFT code, with static nuclei, in a neutral periodic cell of 32 formula units, Zr28Ce4O64. Structures were searched with the learned potential PET-MAD, which also proposed the steps, and relaxed on r²SCAN+rVV10's forces at the k-point (¼, ¼, ¼). Values in r²SCAN, PBEsol and LDA are each relaxed again in that functional, on its own lattice, and HSE06's are single points on the r²SCAN+rVV10 structures. Energies, gaps and charges are taken on four k-points that include Γ, after a search for lower electronic states, which also tries spin in the main method, and in the others if the gap is narrow. A gap is between the last filled and the first empty level there, a defect's included. The smooth cutoff is centred at 570 eV, or 510 eV in HSE06. The cell's edges are free and its angles held. The polar phase's long axis is a, its polar and spacer layers alternate along b, and its polar axis is c. Space groups are those of the pure oxides. The starting state was tested for a plateau by relaxing its atoms further, towards 0.001 eV/Å, and then its cell if they moved, and any fall of over 0.5 meV per formula unit was kept. The reversed states and any minimum on a route weren't tested so. The cations are in one fixed quasi-random arrangement. Coordinations are Hoppe's effective ones, with their weighted bond lengths. The dopants' and vacancies' sites aren't searched again in the reversed state, so it can differ in energy. Uniform reversal is a climbing elastic band on which the rows of anions along c are held in step, as is the ions' net shift along a and b. The atoms are otherwise free. A barrier is its top over the starting state. That top wasn't tested for a second unstable direction, so a lower way may lie beside it. The polarisation is half the charge that a reversal moves along c, by Berry phases. Those phases, and the images' and the reversed state's energies, are at (¼, ¼, ¼). The steepest slope is the field along c at which the band's own path would run downhill throughout. Nothing is relaxed in a field, so it only estimates the intrinsic coercive field. Real films switch by nuclei and moving walls, at lower fields. The free path holds no atoms, and its barrier depends on the cell's size. It was searched with PET-MAD, on which its way between the saddles rests. The other methods have only the saddle that is highest in the main one.", "known_errors": ["The checks against measurements give mean differences, for r²SCAN+rVV10 unless another method is named. Our marks were set beforehand. A value's is in brackets, and changes between compositions or stresses have to be within 50% of their size, with 80% going the right way.", "The polarisation by the tetragonal route, against spontaneous ones inferred from Y-doped HfO2 films: 12% off on 3 values (mark 20%). This met our marks.", "That polarisation, against √3 times the remanent one of (111) HfO2 films with Ce, Y or Zr: 2.1 times as large on 5 values (mark 20%); the changes are 46% off; 2 of 2 go the right way. This missed our marks. A remanent value counts only the part of a film that is polar and switches.", "The steepest slope of a uniform reversal's energy against its polarisation, on the route where it's least, against the coercive fields along c of (111) HfO2 films with Ce, Y or Zr: 7.7 times as large on 5 values (mark 50%). This missed our marks. Films switch by nuclei and moving walls.", "Barriers have no measured values. Other dopants weren't checked, nor the effects of vacancies or strain.", "VASP's r²SCAN+rVV10 differs by 4% on 22 barriers (of 74 meV per formula unit on average).", "In undoped crystals, on 24 barriers (of 106 meV per formula unit on average), the differences from the RPA are 5% for r²SCAN+rVV10, 7% for r²SCAN, 5% for PBEsol, 9% for LDA and 12% for HSE06.", "The free path is searched twice, the second time harder, and the lower sound one is kept. ", "Our DFT code warns that the Berry phases' mesh is coarse, but 2×2×4 k-points changed 15 polarisations by 0.3% at most.", "Another quasi-random arrangement of the dopants changed 48 uniform barriers by 11% on average, and 37 meV per formula unit at most."], "starting_state": {"r²SCAN+rVV10": {"a_b_c_A": [5.306, 5.114, 5.14], "volume_per_cation_site_A3": 34.87, "by_element": {"Ce": {"coordination": 6.7, "bond_A": 2.268, "bader_charge_e": 2.41}, "Zr": {"coordination": 6.7, "bond_A": 2.151, "bader_charge_e": 2.69}, "O": {"coordination": 3.4, "bond_A": 2.16, "bader_charge_e": -1.33}}, "mean_anion_shifts_from_fluorite_A": {"tetragonal_along_a": 0.346, "polar_along_c": 0.265, "antipolar_along_c": 0.262}}, "gap_eV": {"r²SCAN+rVV10": 2.32, "HSE06": 3.91}}, "uniform_reversal": {"by the tetragonal structure": {"motion": "The threefold oxygens go back through their fluorite sites, and the same layers end polar.", "barrier_meV_per_formula_unit": {"r²SCAN+rVV10": 22.0, "r²SCAN": 22.0, "PBEsol": 20.0, "HSE06": 21.7}, "polarisation_uC_per_cm2": {"r²SCAN+rVV10": 48.0, "r²SCAN": 45.8, "PBEsol": 48.2, "LDA": 49.5}, "steepest_slope_as_a_field_there_and_back_MV_per_cm": {"r²SCAN+rVV10": [6.4, 6.1], "r²SCAN": [6.1, 5.9], "PBEsol": [6.1, 5.7], "LDA": [8.5, 8.3]}, "reversed_state's_energy_meV_per_formula_unit": {"r²SCAN+rVV10": 2.8, "r²SCAN": 2.8, "PBEsol": 2.7, "LDA": 3.1}, "r²SCAN+rVV10": {"tetragonal_minimum": "yes", "anions'_mean_travel_against_the_cations_A": 0.535, "effective_charge_of_an_anion_over_that_travel_e": -1.95, "images": {"charge_switched_uC_per_cm2": [0.0, 6.4, 12.7, 18.8, 23.2, 34.8, 47.7, 59.4, 67.9, 73.4, 82.6, 89.4, 96.0], "energy_meV_per_formula_unit": [0.0, 4.1, 12.5, 18.9, 20.1, 11.8, 3.5, 10.7, 19.7, 21.9, 15.5, 6.9, 2.8], "largest_force_left_eV_per_A": 0.04}}, "top": {"r²SCAN+rVV10": {"a_b_c_A": [5.279, 5.134, 5.145], "volume_per_cation_site_A3": 34.86, "by_element": {"Ce": {"coordination": 7.1, "bond_A": 2.282, "bader_charge_e": 2.41}, "Zr": {"coordination": 6.4, "bond_A": 2.143, "bader_charge_e": 2.69}, "O": {"coordination": 3.2, "bond_A": 2.157, "bader_charge_e": -1.33}}, "mean_anion_shifts_from_fluorite_A": {"tetragonal_along_a": 0.297, "polar_along_c": -0.136, "antipolar_along_c": -0.109}}, "gap_eV": {"r²SCAN+rVV10": 2.48, "HSE06": 4.0}}}, "with the layers changing roles": {"motion": "The spacer layers turn polar as the polar ones turn into spacers. Halfway is the Pbcn structure, or the tetragonal one where the antipolar shift vanishes.", "barrier_meV_per_formula_unit": {"r²SCAN+rVV10": 19.7, "r²SCAN": 20.0, "PBEsol": 17.8, "HSE06": 19.8}, "polarisation_uC_per_cm2": {"r²SCAN+rVV10": 47.4, "r²SCAN": 45.4, "PBEsol": 47.7, "LDA": 49.0}, "steepest_slope_as_a_field_there_and_back_MV_per_cm": {"r²SCAN+rVV10": [6.0, 7.1], "r²SCAN": [5.8, 6.6], "PBEsol": [5.7, 6.7], "LDA": [7.5, 7.3]}, "reversed_state's_energy_meV_per_formula_unit": {"r²SCAN+rVV10": -3.0, "r²SCAN": -3.0, "PBEsol": -2.8, "LDA": -2.9}, "antipolar_shift_near_halfway_A": {"r²SCAN+rVV10": 0.0, "r²SCAN": 0.01, "PBEsol": 0.01, "LDA": 0.0}, "r²SCAN+rVV10": {"anions'_mean_travel_against_the_cations_A": 0.529, "effective_charge_of_an_anion_over_that_travel_e": -1.95, "images": {"charge_switched_uC_per_cm2": [0.0, 5.1, 10.1, 15.5, 23.0, 27.8, 38.9, 49.9, 51.8, 67.6, 71.7, 79.9, 84.7, 89.8, 94.9], "energy_meV_per_formula_unit": [0.0, 2.5, 8.5, 15.1, 19.7, 18.3, 9.0, 6.0, 6.0, 19.2, 19.6, 14.1, 6.7, 0.0, -3.0], "largest_force_left_eV_per_A": 0.08}}, "top": {"r²SCAN+rVV10": {"a_b_c_A": [5.279, 5.132, 5.144], "volume_per_cation_site_A3": 34.85, "by_element": {"Ce": {"coordination": 7.1, "bond_A": 2.286, "bader_charge_e": 2.41}, "Zr": {"coordination": 6.4, "bond_A": 2.143, "bader_charge_e": 2.69}, "O": {"coordination": 3.2, "bond_A": 2.157, "bader_charge_e": -1.33}}, "mean_anion_shifts_from_fluorite_A": {"tetragonal_along_a": 0.296, "polar_along_c": 0.129, "antipolar_along_c": 0.103}}, "gap_eV": {"r²SCAN+rVV10": 2.45, "HSE06": 3.98}}}, "across the cation planes": {"motion": "The threefold oxygens go on through a plane of cations, by the Pbcm structure. That moves charge the opposite way to the other two routes.", "barrier_meV_per_formula_unit": {"r²SCAN+rVV10": 126.0, "r²SCAN": 138.7, "PBEsol": 131.6, "LDA": 129.7, "HSE06": 159.2}, "polarisation_uC_per_cm2": {"r²SCAN+rVV10": 70.5, "r²SCAN": 72.0, "PBEsol": 70.9, "LDA": 71.6}, "steepest_slope_as_a_field_there_and_back_MV_per_cm": {"r²SCAN+rVV10": [12.4, 12.5], "r²SCAN": [13.3, 13.4], "PBEsol": [13.2, 13.3], "LDA": [13.3, 13.4]}, "reversed_state's_energy_meV_per_formula_unit": {"r²SCAN+rVV10": -0.2, "r²SCAN": -0.2, "PBEsol": -0.2, "LDA": -0.2}, "r²SCAN+rVV10": {"anions'_mean_travel_against_the_cations_A": 0.754, "effective_charge_of_an_anion_over_that_travel_e": -2.03, "images": {"charge_switched_uC_per_cm2": [0.0, 8.7, 19.2, 33.6, 50.9, 70.6, 91.3, 108.9, 122.9, 132.6, 140.9], "energy_meV_per_formula_unit": [0.0, 7.0, 29.3, 67.4, 107.5, 125.9, 105.3, 63.2, 26.1, 6.4, -0.2], "largest_force_left_eV_per_A": 0.04}}, "top": {"r²SCAN+rVV10": {"a_b_c_A": [5.33, 5.063, 5.041], "volume_per_cation_site_A3": 34.01, "by_element": {"Ce": {"coordination": 6.6, "bond_A": 2.276, "bader_charge_e": 2.4}, "Zr": {"coordination": 6.1, "bond_A": 2.129, "bader_charge_e": 2.67}, "O": {"coordination": 3.0, "bond_A": 2.13, "bader_charge_e": -1.32}}, "mean_anion_shifts_from_fluorite_A": {"tetragonal_along_a": 0.373, "polar_along_c": 0.631, "antipolar_along_c": 0.631}}, "gap_eV": {"r²SCAN+rVV10": 2.33, "HSE06": 3.9}}}}, "easiest_uniform_route": {"r²SCAN+rVV10": "with the layers changing roles", "r²SCAN": "with the layers changing roles or by the tetragonal structure (within 2 meV)", "PBEsol": "with the layers changing roles", "HSE06": "with the layers changing roles or by the tetragonal structure (within 2 meV)"}, "lowest_free_path_found": {"search": "PET-MAD relaxed 14 paths, towards 3 reversed states. The one that was kept, by its r²SCAN+rVV10 top, began as the route with the layers changing roles, taken as a moving front. It has 2 high summits in PET-MAD, of which r²SCAN+rVV10 refined 1.", "barrier_meV_per_formula_unit": {"r²SCAN+rVV10": 17.6, "r²SCAN": 18.4, "PBEsol": 15.5, "LDA": 9.7, "HSE06": 18.8}, "r²SCAN+rVV10": {"barrier_eV_per_cell": 0.56, "barrier_over_the_lowest_uniform_one": 0.89, "rows_of_oxygen_at_the_top": {"under a fifth of the way": 1, "on their way": 7, "over four fifths of the way": 8}}, "top": {"r²SCAN+rVV10": {"a_b_c_A": [5.275, 5.132, 5.142], "volume_per_cation_site_A3": 34.8, "by_element": {"Ce": {"coordination": 7.3, "bond_A": 2.292, "bader_charge_e": 2.42}, "Zr": {"coordination": 6.4, "bond_A": 2.144, "bader_charge_e": 2.69}, "O": {"coordination": 3.2, "bond_A": 2.159, "bader_charge_e": -1.33}}, "mean_anion_shifts_from_fluorite_A": {"tetragonal_along_a": 0.291, "polar_along_c": -0.118, "antipolar_along_c": 0.094}}, "gap_eV": {"r²SCAN+rVV10": 2.43, "HSE06": 3.94}}}, "changes": {"from": "ZrO2 with Ce on 12.5% of the cation sites, stress-free", "the barrier to uniform reversal by the tetragonal structure, in meV per formula unit": {"r²SCAN+rVV10": -2.3, "r²SCAN": -2.5, "PBEsol": -2.3, "LDA": -2.0, "HSE06": -2.6, "methods_agree_on_the_sign": "too close to tell"}, "the barrier to uniform reversal with the layers changing roles, in meV per formula unit": {"r²SCAN+rVV10": -5.0, "PBEsol": -4.4, "HSE06": -4.2, "methods_agree_on_the_sign": "yes"}, "the barrier to uniform reversal across the cation planes, in meV per formula unit": {"r²SCAN+rVV10": -3.2, "r²SCAN": -3.2, "PBEsol": -3.5, "LDA": -3.8, "HSE06": -2.8, "methods_agree_on_the_sign": "yes"}, "the barrier on the lowest free path found, in meV per formula unit": {"r²SCAN+rVV10": -4.4, "r²SCAN": -4.1, "PBEsol": -4.4, "LDA": -5.0, "HSE06": -3.5, "methods_agree_on_the_sign": "yes"}, "the polarisation that reverses by the tetragonal structure, in μC/cm²": {"r²SCAN+rVV10": 0.3, "r²SCAN": 0.1, "PBEsol": 0.2, "LDA": 0.2, "methods_agree_on_the_sign": "too close to tell"}, "the polarisation that reverses across the cation planes, in μC/cm²": {"r²SCAN+rVV10": -0.2, "r²SCAN": -0.1, "PBEsol": -0.1, "LDA": 0.0, "methods_agree_on_the_sign": "too close to tell"}}, "r²SCAN+rVV10_structure_at_the_top_with_the_layers_changing_roles": {"cell_A": [[10.559, 0.0, 0.0], [0.0, 10.265, 0.0], [0.0, 0.0, 10.289]], "fractional_positions": {"Ce": "0.0045 0.0028 0.0170; 0.2515 0.2465 0.5162; 0.2476 0.5035 0.2601; 0.7442 0.9984 0.7622", "Zr": "0.0044 0.9975 0.5097; 0.9929 0.2539 0.2663; 0.9905 0.2455 0.7597; 0.0091 0.5048 0.0057; 0.0055 0.5046 0.5086; 0.9902 0.7426 0.2557; 0.9920 0.7429 0.7542; 0.2455 0.0036 0.2610; 0.2435 0.9990 0.7617; 0.2600 0.2438 0.0042; 0.2423 0.5061 0.7603; 0.2610 0.7457 0.0072; 0.2559 0.7520 0.5134; 0.5049 0.0024 0.0093; 0.5099 0.0079 0.5042; 0.4923 0.2469 0.2551; 0.4950 0.2454 0.7575; 0.5081 0.5014 0.0065; 0.5101 0.5093 0.5076; 0.4933 0.7524 0.2588; 0.4925 0.7458 0.7590; 0.7427 0.0089 0.2575; 0.7569 0.2541 0.0135; 0.7555 0.2484 0.5080; 0.7394 0.5051 0.2582; 0.7415 0.5034 0.7554; 0.7582 0.7409 0.0065; 0.7575 0.7472 0.5025", "O": "0.1508 0.1362 0.1401; 0.0981 0.1278 0.3844; 0.1377 0.1195 0.6417; 0.1122 0.1419 0.8845; 0.0825 0.3882 0.1533; 0.1417 0.3861 0.4024; 0.0890 0.3849 0.6564; 0.1712 0.3974 0.9137; 0.1394 0.6405 0.1290; 0.1019 0.6392 0.3895; 0.1460 0.6272 0.6329; 0.1041 0.6325 0.8805; 0.0927 0.8889 0.1714; 0.1700 0.8976 0.4157; 0.0900 0.8791 0.6528; 0.1606 0.8840 0.9043; 0.3969 0.1159 0.1351; 0.3623 0.1182 0.3813; 0.3947 0.1101 0.6394; 0.3559 0.1124 0.8861; 0.3445 0.3556 0.1494; 0.4086 0.3733 0.3990; 0.3417 0.3601 0.6698; 0.4206 0.3542 0.9107; 0.4002 0.6230 0.1317; 0.3604 0.6291 0.3921; 0.3972 0.6144 0.6394; 0.3552 0.6149 0.8867; 0.3374 0.8615 0.1549; 0.4147 0.8666 0.4060; 0.3360 0.8550 0.6626; 0.4096 0.8601 0.9056; 0.6448 0.1388 0.1375; 0.6061 0.1372 0.3842; 0.6379 0.1404 0.6327; 0.6029 0.1336 0.8907; 0.5887 0.3925 0.1554; 0.6598 0.3930 0.4067; 0.5852 0.3936 0.6569; 0.6664 0.3911 0.9060; 0.6460 0.6380 0.1379; 0.6059 0.6378 0.3855; 0.6479 0.6349 0.6342; 0.6042 0.6302 0.8848; 0.5847 0.8985 0.1637; 0.6666 0.8938 0.4066; 0.5843 0.8848 0.6502; 0.6510 0.8804 0.9141; 0.8899 0.1265 0.1480; 0.8509 0.1152 0.3925; 0.8960 0.1197 0.6352; 0.8574 0.1283 0.8918; 0.8361 0.3667 0.1577; 0.9049 0.3624 0.4089; 0.8352 0.3591 0.6584; 0.9177 0.3629 0.9066; 0.8931 0.6186 0.1322; 0.8547 0.6162 0.3834; 0.8949 0.6130 0.6356; 0.8540 0.6141 0.8843; 0.8389 0.8659 0.1494; 0.9152 0.8585 0.4008; 0.8466 0.8577 0.6420; 0.9002 0.8585 0.8929"}}, "run_times": ["tighter r²SCAN+rVV10 relaxations of the phases in our DFT code, 4 runs (96 atoms): 68 to 198 s each on 8 vCPUs (Intel Xeon).", "one route's r²SCAN+rVV10 relaxations and elastic bands in our DFT code, with starts and steps from PET-MAD, 3 runs (96 atoms): 425 to 1,192 s each on 16 vCPUs (AMD EPYC).", "one route's r²SCAN+rVV10 relaxations and elastic bands in our DFT code, with starts and steps from PET-MAD (96 atoms): 2,351 s on 8 vCPUs (Intel Xeon).", "a search for paths with PET-MAD, and its r²SCAN+rVV10 saddles in our DFT code, 2 runs (96 atoms): 721 to 1,136 s each on 16 vCPUs (AMD EPYC, Intel Xeon).", "r²SCAN+rVV10 single points in our DFT code, with a search for lower electronic states and Bader charges (96 atoms): 4,942 s on 8 vCPUs (Intel Xeon).", "the phases, bands and saddle relaxed again in r²SCAN, in our DFT code, with steps from PET-MAD (96 atoms): 2,282 s on 8 vCPUs (Intel Xeon).", "tighter r²SCAN relaxations of the phases in our DFT code (96 atoms): 402 s on 8 vCPUs (AMD EPYC).", "r²SCAN single points in our DFT code, with a search for lower electronic states (96 atoms): 912 s on 8 vCPUs (Intel Xeon).", "the phases, bands and saddle relaxed again in PBEsol, in our DFT code, with steps from PET-MAD (96 atoms): 1,712 s on 8 vCPUs (AMD EPYC).", "tighter PBEsol relaxations of the phases in our DFT code (96 atoms): 349 s on 8 vCPUs (AMD EPYC).", "PBEsol single points in our DFT code, with a search for lower electronic states (96 atoms): 676 s on 8 vCPUs (Intel Xeon).", "the phases, bands and saddle relaxed again in LDA, in our DFT code, with steps from PET-MAD (96 atoms): 1,131 s on 8 vCPUs (AMD EPYC).", "tighter LDA relaxations of the phases in our DFT code (96 atoms): 198 s on 8 vCPUs (Intel Xeon).", "LDA single points in our DFT code, with a search for lower electronic states (96 atoms): 643 s on 8 vCPUs (AMD EPYC).", "HSE06 single points in our DFT code, with a search for lower electronic states (96 atoms): 2,706 s on 16 vCPUs (AMD EPYC).", "r²SCAN+rVV10 single points in our DFT code, with a search for lower electronic states and Berry phases (96 atoms): 6,361 s on 8 vCPUs (Intel Xeon).", "r²SCAN single points in our DFT code, with a search for lower electronic states and Berry phases (96 atoms): 3,184 s on 8 vCPUs (AMD EPYC).", "PBEsol single points in our DFT code, with a search for lower electronic states and Berry phases (96 atoms): 1,176 s on 8 vCPUs (Intel Xeon).", "LDA single points in our DFT code, with a search for lower electronic states and Berry phases (96 atoms): 1,278 s on 8 vCPUs (Intel Xeon)."]}